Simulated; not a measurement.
{"formula": "LaHfNi4Al2", "space_group": "P-6m2", "property": "orbital make-up of the electronic states", "method": {"name": "r²SCAN, with Löwdin's projections of the states", "program": "our DFT code", "known_error": "In our tests on 61 crystals, our DFT code and VASP agreed within 0.05 eV on a centre and 1 point on a share nine times in ten, but another choice of orbitals often changes a share by 10 to 60% of itself, and typically moves a centre by 0.1 eV, or by 0.3 for an early metal's d and 0.7 for a metal's p."}, "notes": ["Our DFT code projects the states on free atoms' orbitals, made orthogonal by Löwdin's method, and our own script averages over energy, so counts and shares are approximate.", "A shell's centre is the mean energy of the middle 80% of its filled states, over all its element's atoms, and its marks are the means around their 10% and 90% points. Its count includes its share of the bonds, so a formally empty shell has one too.", "Energies are from the Fermi level, and states are counted down to −12 eV, or −17 for La 5d, Hf 5d and Al 3p. A shell may have gaps between its marks, so its centre is a mean and needn't be a level. Weight in a distant band can pull a mark far out, and the centre too.", "Densities of states are of both spins, and are converged to about 5%, except beside narrow peaks and in dips. Those at the Fermi level are averaged over about 0.1 eV, so beside a steep edge they take in its tail.", "The rest of the states lies in shells that aren't named, such as most elements' outer s, or in no orbital, as between the atoms. Most metals' empty p shells aren't projected on, so their neighbours' counts and shares take in part of that weight.", "The d shell of La is wide enough to take in part of the neighbours' states, so its weight in the filled states and at the Fermi level can be too high.", "The f shell of La is empty in the free atom, so its count is mixed in from other states, and its weight in the filled states and at the Fermi level depends much on the projection.", "These states are calculated without spin–orbit coupling, which would split Hf 5d."], "structure": {"cell": {"a": 4.126, "c": 8.782}, "sites": [["La", "1a", 0, 0, 0], ["Hf", "1d", "1/3", "2/3", 0.5], ["Ni", "2g", 0, 0, 0.3464], ["Ni", "2h", "1/3", "2/3", 0.2119], ["Al", "2i", "2/3", "1/3", 0.2814]], "relaxed_in": "r²SCAN", "starting_structure": "a calculated one from the Open Quantum Materials Database"}, "values": {"filled_shells": {"La 5d": {"electrons_per_atom": 2.3, "centre_eV": -2.26, "lower_mark_eV": -5.5, "upper_mark_eV": -0.4}, "La 4f": {"electrons_per_atom": 0.2, "centre_eV": -1.64, "lower_mark_eV": -3.6, "upper_mark_eV": -0.3}, "Hf 5d": {"electrons_per_atom": 3.1, "centre_eV": -2.89, "lower_mark_eV": -5.6, "upper_mark_eV": -0.5}, "Ni 3d": {"electrons_per_atom": 8.9, "centre_eV": -2.1, "lower_mark_eV": -3.4, "upper_mark_eV": -1.1}, "Al 3p": {"electrons_per_atom": 2.4, "centre_eV": -3.11, "lower_mark_eV": -6.0, "upper_mark_eV": -0.5}}, "states_at_the_fermi_level_per_eV_per_atom": 0.73, "mean_states_per_eV_per_atom_in_ranges_from_the_fermi_level": {"−1.5 to 0 eV": 1.02, "−0.3 to 0 eV": 0.52, "0 to 0.3 eV": 0.82, "0 to 1.5 eV": 0.58}, "shares_at_the_fermi_level_percent": {"Ni 3d": 29, "La 5d": 21, "Al 3p": 20, "Hf 5d": 14, "La 4f": 2, "the rest": 16}, "states_at_the_fermi_level_per_eV_per_atom_of_its_element": {"La 5d": 1.21, "La 4f": 0.089, "Hf 5d": 0.8, "Ni 3d": 0.41, "Al 3p": 0.57}}, "ground_state": {"method": "r²SCAN", "program": "our DFT code", "energy_above_hull_meV_per_atom": 49, "magnetic_order": "none"}, "notes_on_the_results": {"notes": ["Within 1.5 eV of the Fermi level the density of states, per eV and atom and averaged over about 0.1 eV, is highest (2.61) at −1.30 eV. It stays above half of that from −1.93 to −1.12 eV, which reaches beyond those 1.5 eV. Within 1.5 eV of the Fermi level it is lowest (0.23) at the upper end of that range."]}, "run_times": {"this_property": ["Our DFT code, r²SCAN single point with density of states (8 atoms, 400 k-points, 2,592-point k-mesh for the density of states): 69 s on 4 vCPUs (AMD EPYC)."]}}